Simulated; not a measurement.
{"formula": "Se2O5", "space_group": "P2_1/c", "property": "point defect", "of": {"defect": "F on O's site", "site": ["O", "4e", 0.2082, 0.6098, 0.8777]}, "method": {"name": "DD-RSH-CAM supercell at one k-point, with the atoms held where r²SCAN+rVV10 left them after a search in PBEsol, and corrected for its size", "program": "VASP 6.6.1, with our DFT code for the band gap and the permittivities, and pydefect 0.10.1 for the correction", "known_error": "Seventeen donors' levels were 0.19 eV from measured ones on average, but the six deeper than 0.1 eV were 0.4 off and the worst 1.7."}, "notes": ["VASP then ran DD-RSH-CAM on four of the defect's structures and on the perfect cell, with the atoms held. Those are the states that were stable in r²SCAN or might become so, and the hybrid hasn't tested any other charge. The valence-band top is the perfect cell's highest level, moved by r²SCAN's step from its k-point to the true top, and the gap of 6.5 eV is DD-RSH-CAM's by our DFT code. DD-RSH-CAM's share of exact exchange falls from 100% at short range to 29% at long range, which is the inverse of the crystal's electronic permittivity, and is half way between at 0.4 Å.", "Only the nearest neighbours are listed, so longer bonds may be left out.", "In our tests on nine oxides of Zn, Cd or main-group metals, DD-RSH-CAM's gap was always wider than the measured one, by 0.7 eV on average. So this gap may be too wide, and levels may lie nearer one edge or both than is given.", "The remaining notes are on the crystal's structure and ground state.", "The gap in r²SCAN+rVV10 is typically 20 to 30% too narrow, by our tests."], "caution": "Some of these results are doubtful; see the notes after them.", "structure": {"cell": {"a": 4.494, "b": 6.956, "c": 13.59, "beta": 92.37}, "sites": [["Se", "4e", 0.0015, 0.2033, 0.1291], ["Se", "4e", 0.1483, 0.2483, 0.8618], ["O", "4e", 0.2082, 0.6098, 0.8777], ["O", "4e", 0.2073, 0.154, 0.0384], ["O", "4e", 0.2062, 0.7567, 0.6408], ["O", "4e", 0.2332, 0.5167, 0.3446], ["O", "4e", 0.2476, 0.2103, 0.2294]], "relaxed_in": "r²SCAN+rVV10", "starting_structure": "a measured one from the Crystallography Open Database"}, "values": {"host_band_gap_eV": 6.49, "stable_charges": [1, -1], "transition_levels": [{"charges": "+1/-1", "above_valence_band_eV": 3.32, "below_conduction_band_eV": 3.16}]}, "ground_state": {"method": "r²SCAN+rVV10", "program": "our DFT code", "energy_above_hull_meV_per_atom": 80, "magnetic_order": "none"}, "notes_on_the_results": {"notes": ["Charges from +1 to −1 were calculated, in a supercell of 112 atoms whose images lie 11.4 Å apart. There, at one mean-value k-point, away from Γ, VASP relaxed 13 defect structures with PBEsol, and then, with r²SCAN+rVV10, the best at each charge that the defect held. A relaxation stops, often at its first step in the second functional, once it is predicted to gain under 4 meV more in the first or 8 meV in the second, and that gain is counted. One that runs out of steps may have up to 50 meV left. The size correction (after Kumagai and Oba) uses a static permittivity of 3.0 to 14.2 by axis. Of three sites it is on the one that is lowest at a charge of +1, by 0.04 and 0.07 eV in PBEsol. Its other charges were started only there, and on another site its levels may differ. Of the five sites that O has, only three were calculated.", "As the Fermi level rises through the gap, the defect's charge goes from +1 to −1. (+1/−1) lies 3.32 eV above the valence-band top and 3.16 eV below the conduction-band bottom. It takes more than one electron at once (negative U), and there the charge 0 lies 0.67 eV higher.", "Counting from the valence-band top, the study from r²SCAN+rVV10's energies, in HSE06's gap of 4.7 eV, has (+1/−1) at 1.93 eV. That puts (+1/−1) 2.75 eV below HSE06's conduction-band bottom.", "At a charge of +1, it has 1 Se at 1.74 Å, where O had 1 Se at 1.61 Å, and lies 0.3 Å off the site. At a charge of −1, it has 1 Se at 1.85 Å, where O had 1 Se at 1.61 Å (of which 1 Se is now 2.59 Å away), and lies 1.3 Å off the site.", "At a charge of −1, DD-RSH-CAM leaves a force of 2.2 eV/Å, net of any in the perfect cell, on an atom, so that state might gain up to some tenths of an eV by relaxing.", "At a charge of +1 at least one starting structure didn't settle, or rearranged the whole cell, and is left out.", "The remaining notes are on the crystal's structure and ground state.", "Learned potentials relaxed some other structures of this formula and put them higher, and DFT didn't calculate them, so one may still be lower."]}, "run_times": {"this_property": ["Our DFT code, r²SCAN DFPT permittivity and Born charges with their ground state (28 atoms, 24 k-points, further k-points of its own for the field's response): 5 s on one H100 GPU.", "Our DFT code, RPA@r²SCAN dielectric matrix at one q-point with its ground state (28 atoms, 2 k-points, 1,771 empty bands, 150 eV screening cutoff): 48 s on 16 vCPUs (AMD EPYC).", "Our DFT code, DD-RSH-CAM single point (28 atoms, 18 k-points): 87 s on 16 vCPUs (AMD EPYC).", "Our DFT code, DD-RSH-CAM's screened stand-in single point with band energies (28 atoms, 18 k-points, bands at 4 k-points): 4.7 min on 16 vCPUs (AMD EPYC).", "Our DFT code, r²SCAN single point, 2 runs (28 atoms): 18 s (24 k-points) and 27 s (96 k-points) on 4 vCPUs (Intel Xeon 6975P-C).", "Our DFT code, r²SCAN single point with band energies (28 atoms, 24 k-points, bands at 59 k-points): 3 s on one H100 GPU.", "Our DFT code, r²SCAN single point with band energies, 4 runs (28 atoms): from 24 s (24 k-points, bands at 23 k-points) to 48 s (70 k-points, bands at 4 k-points) on 4 vCPUs (Intel Xeon), summing to 2.4 min.", "Our DFT code, HSE06 single point with band energies (28 atoms, 18 k-points, bands at 4 k-points): 2.5 min on 16 vCPUs (AMD EPYC).", "Our DFT code, r²SCAN DFPT Γ-point phonons, permittivity and Born charges with their ground state (28 atoms, 24 k-points, further k-points of its own for the field's response): 80 s on 16 vCPUs (AMD EPYC).", "pydefect, finite-size charge corrections, 26 runs: 2 to 5 s each on 4 vCPUs, summing to 66 s.", "Its runs, timed or not, include those on the perfect crystal, and the semilocal search for the defect's structures."]}}